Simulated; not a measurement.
{"formula": "Zn4TeSe2S", "space_group": "I-42m", "property": "Seebeck coefficient against doping and temperature", "of": {"carriers": "electrons"}, "method": {"name": "Boltzmann equation at a constant relaxation time, on HSE06's bands with spin–orbit coupling, as our own script fitted them to its levels and r²SCAN's", "program": "The DFT code and BoltzTraP2 26.3.1"}, "notes": ["BoltzTraP2 interpolated the bands from 109 k-points that symmetry leaves distinct, and misses further points near the edges by about 1 meV.", "Each mass is that of one parabolic band with as many electrons and the same conductivity or Seebeck coefficient.", "The values without an axis are for grains of all orientations side by side.", "While one sign of carrier conducts, the coefficient depends on how the relaxation time changes with energy, and not on its length. The second set of values has scattering in proportion to the density of states, which in doped crystals missed measurements by more, nearly always falling short, and sometimes had the wrong sign.", "The highest power factor is sought among the dopings of 10¹⁷ to 10²¹ per cm³ that give the coefficient the carriers' own sign, and leave the Fermi level within 0.5 eV of the gap.", "Doping only moves the Fermi level in the static crystal's bands, which is crude at 10²¹ per cm³. Phonon drag and polarons are left out, and whether the crystal can be so doped or so heated isn't calculated.", "The remaining notes are on the crystal's structure and ground state.", "The gap in r²SCAN is typically 20 to 30% too narrow, by our tests.", "With spin–orbit coupling a gap in r²SCAN is usually too narrow, so it needn't be nearer the real one than the gap without."], "caution": "Some of these results are doubtful; see the notes after them.", "values": {"net_doping_per_cm3": [1e+18, 1e+19, 1e+20, 1e+21], "seebeck_coefficient_microvolt_per_K": {"300 K": [-250, -91, -24, null], "600 K": [-340, -158, -47, null], "900 K": [-395, -206, -71, null]}, "seebeck_coefficient_with_scattering_by_density_of_states_microvolt_per_K": {"300 K": [-201, -58, -7, null], "600 K": [-286, -111, -15, null], "900 K": [-337, -152, -26, null]}, "seebeck_coefficient_by_axis_microvolt_per_K": {"a": {"300 K": [-250, -92, -24, null], "600 K": [-340, -158, -48, null], "900 K": [-395, -207, -71, null]}, "c": {"300 K": [-250, -91, -23, null], "600 K": [-339, -158, -47, null], "900 K": [-394, -206, -70, null]}}, "conductivity_over_relaxation_time_1e18_per_ohm_m_s": {"300 K": [0.18, 1.7, 13, null], "600 K": [0.17, 1.7, 13, null], "900 K": [0.16, 1.6, 12, null]}, "conductivity_over_relaxation_time_by_axis_1e18_per_ohm_m_s": {"a": {"300 K": [0.18, 1.7, 13, null], "600 K": [0.17, 1.6, 13, null], "900 K": [0.16, 1.6, 12, null]}, "c": {"300 K": [0.19, 1.7, 13, null], "600 K": [0.17, 1.7, 13, null], "900 K": [0.16, 1.6, 12, null]}}, "fermi_level_above_the_conduction_band_bottom_eV": {"300 K": [0.0, 0.1, 0.44, null], "600 K": [-0.07, 0.08, 0.43, null], "900 K": [-0.16, 0.04, 0.42, null]}, "conductivity_mass_in_electron_masses": {"300 K": [0.15, 0.16, 0.22, null], "600 K": [0.16, 0.17, 0.22, null], "900 K": [0.17, 0.18, 0.23, null]}, "seebeck_mass_in_electron_masses": {"300 K": [0.15, 0.15, 0.17, null], "600 K": [0.15, 0.15, 0.17, null], "900 K": [0.15, 0.16, 0.17, null]}, "highest_power_factor_over_relaxation_time_1e10_W_per_m_K2_s": {"300 K": 1.5, "600 K": 4.2, "900 K": 7.5}, "doping_at_that_power_factor_per_cm3": {"300 K": 5e+18, "600 K": 1e+19, "900 K": 3e+19}, "seebeck_coefficient_at_that_power_factor_microvolt_per_K": {"300 K": -134, "600 K": -135, "900 K": -137}, "gap_of_these_bands_eV": 2.29}, "structure": {"cell": {"a": 5.711, "c": 11.396}, "sites": [["Zn", "8i", 0.2302, 0.2302, 0.3737], ["Te", "2a", 0, 0, 0], ["Se", "4d", 0, 0.5, 0.25], ["S", "2b", 0, 0, 0.5]], "relaxed_in": "r²SCAN", "starting_structure": "a calculated one from the Alexandria database"}, "ground_state": {"method": "r²SCAN", "program": "dft", "energy_above_hull_meV_per_atom": 22, "magnetic_order": "none"}, "notes_on_the_results": {"notes": ["The bands are r²SCAN's, corrected by a fit to HSE06's own levels at 51 k-points. Near the edges the fit misses a point that is left out of it by about 1 meV, on average.", "The bands have a gap of 2.29 eV, against a gap of 1.76 eV in r²SCAN with spin–orbit coupling.", "Within 0.3 eV of their bottom, the conduction bands have minima at Γ (one valley).", "A null Seebeck coefficient at one doping is where the Fermi level would lie over 0.5 eV beyond the gap, which wasn't calculated."], "on_the_method": {"known_error": "In our only tests with gaps over 1 eV in r²SCAN, on three oxides and TiCoSb, whose gaps reach 2.2 eV, it fell short of all 14 measured coefficients, typically by a third."}}, "run_times": {"this_property": ["r²SCAN+SOC single point with band energies, 4 runs (8 atoms, 75 k-points): from 15 s (bands at 19 k-points) to 19 s (bands at 60 k-points) on 16 vCPUs (AMD EPYC), summing to 68 s.", "r²SCAN+SOC single point with band energies, 2 runs (8 atoms, 75 k-points): 22 s (bands at 4 k-points) and 30 s (bands at 5 k-points) on 4 vCPUs (AMD EPYC).", "Gaussian-process model of a hybrid's correction to the bands, 3 runs: 1 s each on 4 vCPUs (Intel Xeon), summing to 3 s.", "HSE06+SOC single point with band energies, 2 runs (8 atoms, 16 k-points, light settings): 4.0 min (bands at 26 k-points) and 5.2 min (bands at 20 k-points) on 16 vCPUs (AMD EPYC).", "BoltzTraP2, band interpolation and Boltzmann transport (8 atoms, 10 bands, 109 irreducible k-points): 8 s on 4 vCPUs (Intel Xeon).", "BoltzTraP2, band interpolation and search for valleys (8 atoms, 10 bands, 109 irreducible k-points): 7 s on 4 vCPUs (Intel Xeon).", "Together these used 2.9 vCPU-hours."]}}